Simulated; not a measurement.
{"material": "amorphous Fe₇₃B₂₂Si₅", "nominal_atomic_percent": {"B": 22.0, "Fe": 73.0, "Si": 5.0}, "how_its_cells_were_made": "The learned potential PET-OMat-S 1.0 cooled 4 melts of about 100 atoms (starting temperature 2400 to 2500 K) at 65 to 70 K/ps, with its pressure corrected to DFT's, to 45% of their starting temperature, and then to 300 K in a few ps. VASP, in r²SCAN at one k-point, with collinear spin from a ferromagnetic start, then relaxed each glass's atoms and volume at 0 K. So fast a quench leaves more disorder than a real glass has, and the composition may really crystallise or unmix.", "cell": "Number 1 of 4. One cell's values scatter about the glass's.", "atoms_in_the_cell": {"B": 22, "Fe": 73, "Si": 5}, "structure": {"method": "A learned potential's quench, relaxed in r²SCAN by VASP.", "cubic_cell_side_angstrom": 10.136, "positions_angstrom": {"B": [[6.83, 5.34, 1.4], [3.59, 2.38, 4.3], [1.97, 3.03, 3.39], [3.9, 5.88, 3.17], [1.89, 1.91, 9.47], [8.1, 7.43, 8.37], [7.39, 8.69, 9.55], [6.25, 5.02, 9.96], [1.07, 7.89, 5.66], [2.29, 1.28, 0.89], [2.79, 5.81, 0.24], [4.9, 0.85, 1.75], [9.78, 2.49, 6.34], [4.78, 8.05, 1.18], [0.35, 6.97, 1.84], [7.6, 1.26, 3.39], [2.25, 8.22, 8.26], [9.42, 4.05, 2.34], [9.0, 7.99, 2.12], [6.82, 3.64, 6.88], [0.94, 9.36, 8.66], [5.11, 9.67, 4.42]], "Fe": [[2.68, 6.95, 6.68], [6.76, 9.04, 7.48], [8.32, 9.77, 0.93], [5.56, 1.67, 3.67], [1.16, 3.78, 6.88], [8.99, 9.74, 3.23], [1.24, 1.11, 2.81], [7.36, 3.62, 2.89], [1.79, 5.76, 8.52], [9.08, 9.39, 8.58], [4.82, 6.01, 1.24], [1.87, 1.79, 5.39], [9.99, 7.41, 3.95], [8.67, 5.27, 4.25], [6.53, 5.2, 5.58], [9.13, 1.98, 2.33], [4.43, 5.35, 9.07], [0.47, 3.4, 9.11], [6.35, 1.66, 6.81], [6.8, 1.64, 1.24], [7.63, 7.71, 3.84], [0.88, 8.93, 2.1], [4.92, 3.25, 5.82], [5.36, 3.62, 1.14], [8.63, 5.94, 2.06], [4.35, 6.13, 5.14], [3.33, 8.73, 5.16], [9.6, 1.06, 4.88], [8.86, 4.4, 6.42], [6.05, 7.19, 9.33], [0.28, 7.63, 7.63], [3.27, 9.59, 1.3], [3.64, 7.62, 9.64], [3.41, 0.29, 3.54], [7.77, 2.67, 5.14], [6.87, 7.66, 1.46], [2.71, 7.18, 1.8], [0.59, 5.82, 5.79], [4.25, 1.66, 10.1], [8.21, 4.13, 0.28], [5.68, 3.22, 8.76], [0.62, 0.33, 0.27], [7.13, 0.84, 9.07], [9.46, 5.58, 8.48], [4.83, 4.01, 3.54], [0.11, 3.3, 4.32], [8.17, 6.9, 6.35], [8.36, 2.86, 8.07], [2.21, 6.94, 4.07], [2.83, 4.62, 2.01], [6.19, 5.88, 3.3], [4.66, 7.86, 3.26], [4.23, 8.61, 7.53], [7.11, 5.29, 8.14], [5.89, 8.07, 5.4], [7.09, 0.05, 5.04], [4.29, 0.8, 5.87], [6.19, 9.67, 2.62], [2.79, 10.11, 9.09], [3.49, 2.3, 2.16], [0.55, 1.26, 7.86], [0.67, 5.32, 0.6], [1.81, 9.66, 6.73], [2.67, 4.43, 4.76], [9.02, 7.39, 0.11], [0.82, 5.22, 3.11], [3.45, 4.57, 7.1], [1.24, 7.72, 10.05], [5.55, 9.61, 0.1], [3.12, 2.2, 7.73], [9.22, 8.94, 5.8], [0.96, 2.99, 1.38], [2.92, 3.73, 9.85]], "Si": [[4.93, 0.58, 8.18], [1.14, 9.56, 4.4], [5.32, 6.55, 7.2], [9.01, 1.82, 10.12], [8.45, 0.76, 6.94]]}}, "density": {"method": "The volume that VASP's r²SCAN gave after the learned potential's quench.", "known_error": "Against 31 measured amorphous metals it was 3% high on average, and its root-mean-square error in a change was 9%.", "g_per_cm3": 7.1}}